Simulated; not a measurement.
{"film": "amorphous In–Ga–Zn oxide (In:Ga:Zn = 3:1:2)", "defect": "an oxygen vacancy", "method": "Plane-wave PAW DFT in VASP 6.6.1, with the potentials In_d, Ga_d_GW, Zn, O and H, at 450 eV, in a periodic amorphous cell of about 72 metal atoms, made self-consistent at the one k-point (¼, ¼, ¼). Each run begins with a rough one in PBEsol, which in a charged cell gives a BRMIX warning, as it starts from neutral atoms. Every run is a single point at a structure that r²SCAN relaxed in our DFT code, in a cell that a learned potential had quenched. A defect's structure is a minimum from a search about one site. It needn't be the lowest there, nor its charge the stable one. The cell has one defect for about 100 O, and a uniform background cancels any charge. Its O are matched to the perfect film's by the least movement, which also names any vacant site, and a distance from the defect is from the nearest of that site and its H. r²SCAN and LAK are meta-GGAs, and HSE06 is a screened hybrid. A shift is a core electron's binding energy, as XPS sees it, less its element's mean in the perfect cell. An initial-state shift has no hole, and is that of the depth of r²SCAN's 1s level, for the metals too. A shift with the hole comes from the cost in total energy of taking an electron from one atom's O 1s, In 3d, Ga 2p or Zn 2p shell and out of the cell, while the valence electrons relax, without spin, and the atoms and the other core electrons are held. That cost less the 1s level's depth is set against its mean over eight O, or two atoms of that metal, drawn at random from the perfect cell, and the difference is added to the initial-state shift. A defect's cell is aligned with the perfect one on the levels of the half of the atoms that lie furthest from the defect. The atoms described are any hydroxyl's O, the nearest metal to any H on metal and, where electrons are trapped, the nearby metal or pair of metals whose spheres gain most s electrons in r²SCAN. Beside an H, those must also match the metals that hold the electrons in our DFT code. If that leaves no O or no metal, the most changed one is added, which is that within 4 Å whose 1s level the defect moves most, up or down. In, Ga and Zn count as bonded to O within 2.65, 2.35 and 2.5 Å, and to H within 2.45, 2.2 and 2.25, and H to O within 1.3.", "film's_making": "The film is modelled by 7 cubic, periodic and stoichiometric cells of 168 atoms, with no surface and no hydrogen of their own. A learned potential cooled each from a melt, at 10 K/ps from 1,900 to 700 K, at no pressure. 1 more of this film's cells was dropped for beginning to crystallise. r²SCAN relaxed the cells to zero pressure, though a cube keeps a shear stress of about 1 GPa, and aged them: it put a vacancy (neutral, and +2) or a proton at each O, or a hydride beside each metal atom, relaxed, undid that and relaxed again, and kept any form that was over 0.04 eV lower with no O–O or metal–metal bond. A wider search can still find lower ones. A sputtered or ALD film isn't made so, and its structure may differ.", "known_errors": "An initial-state shift can have the wrong sign beside a defect: in our first 450 or so defects, r²SCAN's hole added 0.4 to 1.0 eV at a hydroxyl, and took 0.3 to 1.0 eV from a metal with trapped electrons, 0.2 ± 0.1 from a hydride's metal and 0.1 ± 0.2 from an O beside a vacancy. Beside a charged defect that was alone, with no free carriers, the shifts would be roughly 0.2 eV higher for each positive charge and lower for each negative one, which can be 100% of them, and that isn't added. The few drawn atoms leave the zero of the shifts with a hole unsure by about 0.04 eV, or 8% of a shift of 0.5 eV. In five defects' cells, a cutoff of 600 eV or four k-points moved r²SCAN's shifts by at most 0.01 eV, or 2% of their mean size. Between gases, such shifts were within about 5% of those of PySCF with all electrons, though each metal had only two or three gases. No larger cell was tried, and no second code has repeated a film.", "lab_check": "Against hydroxyls' measured O 1s shifts in eight crystalline hydroxides and oxyhydroxides, r²SCAN's were 14% (0.16 eV) off on average, mostly too small, which passes our bar of 25%. LAK's and HSE06's were 12% off. In amorphous InGaZnO₄, ZnGa₂O₄ and ZnAl₂O₄, seven separations of O 1s from a metal's line, less the same in that metal's own oxide, were 92% (0.23 eV) off in r²SCAN, which misses that bar, though the sources themselves scatter by 0.1 to 0.3 eV. The shifts of metal–metal bonds in GaSe and InSe had the right sign and were 33% too small, but are too few for a test. No shift at a vacancy or a hydride was checked.", "series": "XPS shifts: oxygen vacancies in amorphous In–Ga–Zn oxide (In:Ga:Zn = 3:1:2)", "cell": {"name": "cell 2, site 143", "atoms_with_no_defect": "In36 Ga12 Zn24 O96", "side_Å": 12.87, "film's_density_g/cm³": 6.19}, "charge": "+2", "metals_about_the_vacant_site_in_the_perfect_film": "In3Zn", "atoms_within_4_Å_of_the_defect_or_described_below,_by_their_numbers_in_this_cell,_xyz_in_Å": "the vacant site: 0.00 0.00 0.00; Zn 71: 0.77 -0.67 -1.59; O 117: -0.95 -1.28 -1.25; O 109: -1.06 -0.53 1.96; In 22: -0.59 2.14 -0.72; O 88: 0.29 2.08 1.18; In 32: 0.84 0.33 2.25; In 26: -1.18 -2.27 0.61; O 80: 0.35 1.12 -2.37; O 118: 0.98 -2.37 0.68; O 72: 2.66 0.87 1.19; O 94: 2.64 -0.65 -1.51; O 123: -2.57 2.02 0.11; In 33: -2.97 0.42 1.65; O 82: -3.22 -1.29 0.35; In 28: -2.87 -0.92 -1.95; Zn 65: 2.13 2.79 1.50; O 150: 1.17 -1.47 3.39; Zn 49: 2.04 -3.30 -0.56; In 29: 3.72 1.06 -0.78", "about_this_form": ["The film doesn't go back once this defect is undone, so its changes include a lasting rearrangement."], "atoms": [{"line": "O 1s of atom 150", "is": "the most changed O within 4 Å", "neighbours_(and_how_many_O_each_metal_has)": "Ga at 1.83 Å (4 O), Zn at 1.98 Å (4 O), In at 2.16 Å (5 O), In at 2.57 Å (5 O)", "from_the_defect_Å": 3.87, "in_the_perfect_film": "Ga at 1.84 Å (4 O), Zn at 1.94 Å (4 O), In at 2.13 Å (6 O)", "moved_from_there_Å": 0.47, "initial-state_shift_in_r²SCAN_eV": 0.35, "of_which_the_change_from_the_perfect_film_eV": 0.59, "shift_with_the_hole_eV": {"r²SCAN": 0.44, "LAK": 0.46, "HSE06": 0.45}}, {"line": "Zn 2p of atom 71", "is": "the most changed metal within 4 Å", "neighbours": "O at 1.85, 1.87 and 1.99 Å; nearest metal Zn at 3.10 Å", "from_the_defect_Å": 1.89, "in_the_perfect_film": "O at 1.90, 1.94, 2.02 and 2.02 Å; nearest metal Zn at 2.83 Å", "moved_from_there_Å": 0.17, "initial-state_shift_in_r²SCAN_eV": 0.87, "of_which_the_change_from_the_perfect_film_eV": 0.76, "shift_with_the_hole_eV": {"r²SCAN": 0.64, "LAK": 0.7, "HSE06": 0.68}}], "other_atoms_within_4_Å": {"columns": "the atom (and its neighbours), its distance from the defect in Å, its initial-state shift in r²SCAN, and the change in that from the perfect film, in eV", "rows": ["O 117 (In2Zn, was In2GaZn) 2.02 -0.05 -0.03", "O 109 (In4) 2.29 0.43 0.14", "In 22 (5 O) 2.33 0.04 0.09", "O 88 (In2Zn, was In3Zn) 2.41 -0.24 0.32", "In 32 (5 O, was 6 O) 2.42 0.21 0.47", "In 26 (6 O) 2.63 -0.36 -0.38", "O 80 (In2Zn2) 2.64 0.20 0.41", "O 118 (InZn2, was In2Zn2) 2.65 -0.27 -0.35", "O 72 (In2Zn2) 3.05 0.28 0.18", "O 94 (In2Zn, was In2Zn2) 3.11 0.16 -0.31", "O 123 (In3Zn) 3.27 0.41 0.38", "In 33 (6 O) 3.42 -0.26 -0.15", "O 82 (In4) 3.49 -0.41 -0.28", "In 28 (5 O, was 6 O) 3.59 0.10 -0.05", "Zn 65 (4 O) 3.82 0.30 0.29", "Zn 49 (4 O) 3.92 0.28 -0.15", "In 29 (5 O) 3.95 0.41 -0.12"]}, "initial-state_shifts_in_r²SCAN_of_the_cell's_95_O": {"mean_change_from_the_perfect_film_of_the_10_within_4_Å_eV": 0.11, "greatest_eV": {"here": 0.84, "at_the_same_sites_in_the_perfect_film": 1.02}, "number_over_+0.8_eV": {"here": 1, "at_the_same_sites_in_the_perfect_film": 1}}, "rough_addition_to_the_shifts_beside_the_defect_if_it_were_alone,_with_no_background_or_free_carriers,_as_a_point_charge_in_the_film's_calculated_static_permittivity_eV": 0.37, "mean_seconds_for_one_hole_on_16_vCPUs,_with_the_last_two_starting_from_r²SCAN's_orbitals": {"the start in PBEsol": 264, "r²SCAN": 444, "LAK": 702, "HSE06": 2884}, "run_times": ["r²SCAN ground state, with core levels and field gradients, in VASP, 2 runs (167 to 168 atoms): 549 to 874 s each on 16 vCPUs (AMD EPYC).", "single points with a core hole in r²SCAN, then LAK, then HSE06, in VASP, 2 runs (167 atoms): 4,147 to 4,441 s each on 16 vCPUs (AMD EPYC).", "LAK ground state, with core levels and field gradients, in VASP (167 atoms): 529 s on 16 vCPUs (AMD EPYC).", "HSE06 ground state, with core levels and field gradients, in VASP (167 atoms): 3,058 s on 16 vCPUs (Intel Xeon)."]}